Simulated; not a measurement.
{"formula": "CaLaFeTaO6", "space_group": "Pc", "property": "a calculation that gave no result", "of": {"calculation": "piezoelectricity"}, "method": {"name": "piezoelectricity, for the crystal as relaxed in r²SCAN+U (U = 2.5 eV on Fe)", "program": "dft"}, "notes": ["Perturbation theory here doesn't take r²SCAN+U with spin. So this calculation moves atoms for the vibrations and the Born charges, and takes the electronic permittivity from HSE06, or failing that from PBEsol. It also repeats the whole in PBEsol, for comparison.", "The remaining notes are on the crystal's structure and ground state.", "In our tests on oxides, the gap in r²SCAN with a U missed measured ones by 0.5 eV on average, and was about as often too wide as too narrow.", "r²SCAN+U can choose the wrong magnetic order, or give one to a crystal that really has none."], "caution": "The crystal's structure or ground state is in some doubt; see the notes after the results.", "structure": {"cell": {"a": 5.588, "b": 5.774, "c": 9.545, "beta": 125.11}, "sites": [["Ca", "2a", 0, 0.1927, 0], ["La", "2a", 0.469, 0.3012, 0.4962], ["Fe", "2a", 0.2345, 0.2504, 0.7487], ["Ta", "2a", 0.7323, 0.2462, 0.2466], ["O", "2a", 0.0659, 0.0559, 0.2953], ["O", "2a", 0.3962, 0.4349, 0.1995], ["O", "2a", 0.4934, 0.0354, 0.6987], ["O", "2a", 0.5884, 0.2763, 0.0026], ["O", "2a", 0.8873, 0.2175, 0.4938], ["O", "2a", 0.9688, 0.4657, 0.7997]], "relaxed_in": "r²SCAN+U (U = 2.5 eV on Fe)", "starting_structure": "a calculated one from the Materials Project"}, "ground_state": {"method": "r²SCAN+U", "program": "dft", "energy_above_hull_meV_per_atom": 0, "magnetic_order": "antiferromagnetic"}, "notes_on_the_results": {"notes": ["Under a small strain the magnetic atoms' orbitals changed their filling, so the response couldn't be followed.", "The remaining notes are on the crystal's structure and ground state.", "The lowest calculated mixture of competing phases rests on the fitted energy of Fe, with which that metal's compounds are usually off by 0.1 eV for each of its atoms, and seldom by over 0.3. Alloys and other metal-rich compounds of Fe are left out in r²SCAN+U, and one of them might lower the mixture."]}, "run_times": {"this_calculation": ["r²SCAN+U finite-difference Γ-point phonons with their ground state (40 atoms, 32 k-points, spin-polarised): 5.0 h on 16 vCPUs (AMD EPYC).", "r²SCAN+U single point with Berry-phase polarisation, 49 runs (40 atoms, 45 k-points, spin-polarised): 3.4 to 11 min each on 16 vCPUs, summing to 5.3 h.", "r²SCAN+U single point with Berry-phase polarisation, 20 runs (40 atoms, 45 k-points, spin-polarised): 27 to 48 s each on one H100 GPU, summing to 13 min.", "HSE06 single point (40 atoms, 12 k-points, spin-polarised): 12 min on 16 vCPUs (AMD EPYC).", "HSE06 DFPT permittivity and Born charges with their ground state (40 atoms, 12 k-points, spin-polarised): 58 min on 32 vCPUs (AMD EPYC).", "Together these used 199 vCPU-hours and 13 min of an H100."]}}